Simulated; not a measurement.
{"formula": "Co5InGa4", "space_group": "P4/mmm", "property": "orbital make-up of the electronic states", "method": {"name": "r²SCAN, with Löwdin's projections of the states", "program": "our DFT code", "known_error": "In our tests on 61 crystals, our DFT code and VASP agreed within 0.05 eV on a centre and 1 point on a share nine times in ten, but another choice of orbitals often changes a share by 10 to 60% of itself, and typically moves a centre by 0.1 eV, or by 0.3 for an early metal's d and 0.7 for a metal's p."}, "notes": ["Our DFT code projects the states on free atoms' orbitals, made orthogonal by Löwdin's method, and our own script averages over energy, so counts and shares are approximate.", "A shell's centre is the mean energy of the middle 80% of its filled states, over all its element's atoms, and its marks are the means around their 10% and 90% points. Its count includes its share of the bonds, so a formally empty shell has one too.", "Energies are from the Fermi level, and states are counted down to −12 eV, or −17 for In 5s, In 5p, Ga 4s and Ga 4p. A shell may have gaps between its marks, so its centre is a mean and needn't be a level. Weight in a distant band can pull a mark far out, and the centre too.", "Densities of states are of both spins, and are converged to about 5%, except beside narrow peaks and in dips. Those at the Fermi level are averaged over about 0.1 eV, so beside a steep edge they take in its tail.", "The rest of the states lies in shells that aren't named, such as most elements' outer s, or in no orbital, as between the atoms. Most metals' empty p shells aren't projected on, so their neighbours' counts and shares take in part of that weight.", "These states are calculated without spin–orbit coupling, which would split In 5p.", "The remaining notes are on the crystal's structure and ground state.", "r²SCAN puts the magnetic metals Cr, Fe and Co too low in energy beside many of their compounds, so one that has been made can seem unstable, most of all where that element is among its competing phases.", "r²SCAN can give a metal moments that are too large, or that the real one lacks, and can choose the wrong order."], "caution": "The crystal's structure or ground state is in some doubt; see the notes after the results.", "values": {"filled_shells": {"Co 3d": {"electrons_per_atom": 8.0, "centre_eV": -1.89, "lower_mark_eV": -3.8, "upper_mark_eV": -0.8}, "In 5s": {"electrons_per_atom": 1.0, "centre_eV": -7.04, "lower_mark_eV": -10.4, "upper_mark_eV": -3.7}, "In 5p": {"electrons_per_atom": 2.3, "centre_eV": -4.4, "lower_mark_eV": -9.0, "upper_mark_eV": -1.3}, "Ga 4s": {"electrons_per_atom": 1.1, "centre_eV": -7.78, "lower_mark_eV": -10.8, "upper_mark_eV": -4.3}, "Ga 4p": {"electrons_per_atom": 2.4, "centre_eV": -4.62, "lower_mark_eV": -9.2, "upper_mark_eV": -1.6}}, "states_at_the_fermi_level_per_eV_per_atom": 0.26, "mean_states_per_eV_per_atom_in_ranges_from_the_fermi_level": {"−1.5 to 0 eV": 1.21, "−0.3 to 0 eV": 0.31, "0 to 0.3 eV": 0.28, "0 to 1.5 eV": 0.49}, "shares_at_the_fermi_level_percent": {"Co 3d": 75, "Ga 4p": 12, "In 5p": 5, "Ga 4s": 1, "In 5s": 1, "the rest": 7}, "states_at_the_fermi_level_per_eV_per_atom_of_its_element": {"Co 3d": 0.38, "In 5s": 0.013, "In 5p": 0.12, "Ga 4s": 0.007, "Ga 4p": 0.075}}, "structure": {"cell": {"a": 2.904, "c": 14.683}, "sites": [["Co", "1a", 0, 0, 0], ["Co", "2g", 0, 0, 0.1897], ["Co", "2g", 0, 0, 0.3793], ["In", "1d", 0.5, 0.5, 0.5], ["Ga", "2h", 0.5, 0.5, 0.0958], ["Ga", "2h", 0.5, 0.5, 0.2877]], "relaxed_in": "r²SCAN", "starting_structure": "a calculated one from the Alexandria database"}, "ground_state": {"method": "r²SCAN", "program": "our DFT code", "energy_above_hull_meV_per_atom": 50, "magnetic_order": "antiferromagnetic"}, "notes_on_the_results": {"notes": ["Within 1.5 eV of the Fermi level the density of states, per eV and atom and averaged over about 0.1 eV, is highest (2.17) at −1.30 eV. It stays above half of that from −2.23 to −0.73 eV, which reaches beyond those 1.5 eV. Within 1.5 eV of the Fermi level it is lowest (0.26) at the Fermi level.", "The remaining notes are on the crystal's structure and ground state.", "In its magnetic order, a distortion strains the crystal by up to 1.7%, which is averaged out in the structure that is given."]}, "run_times": {"this_property": ["Our DFT code, r²SCAN single point with density of states (20 atoms, 216 k-points, 1,320-point k-mesh for the density of states, spin-polarised): 2.5 min on 16 vCPUs (AMD EPYC)."]}}